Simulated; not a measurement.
{"formula": "CaFeOS", "space_group": "P6_3mc", "property": "Bader charges", "method": {"name": "r²SCAN, with Bader's analysis of the density", "program": "our DFT code", "known_error": "In our tests on over 100 crystals, our DFT code's and VASP's mean charges of an element differed by 0.01 e in the median, and by about 0.3 e at most, in perchlorates, where our DFT code's match a calculation with all the electrons."}, "notes": ["A Bader charge is not an oxidation state: in a salt it's usually smaller, and in an alloy it also counts how the atoms share the space.", "Our own script averages the atoms' charges, and gives any maximum of the density on a bond between two like atoms of a non-metal or metalloid to those atoms.", "The remaining notes are on the crystal's structure and ground state.", "r²SCAN can choose the wrong magnetic order, or give one to a crystal that really has none.", "r²SCAN puts the magnetic metals Cr, Fe and Co too low in energy beside many of their compounds, so this crystal's energy above the hull may be too high."], "caution": "The crystal's structure or ground state is in some doubt; see the notes after the results.", "values": {"mean_charges_e": {"Ca": 1.56, "Fe": 1.1, "O": -1.4, "S": -1.26}, "mean_basin_volumes_Å3": {"Ca": 12.6, "Fe": 12.6, "O": 16.8, "S": 26.0}}, "structure": {"cell": {"a": 3.753, "c": 11.154}, "sites": [["Ca", "2b", "1/3", "2/3", 0], ["Fe", "2a", 0, 0, 0.2342], ["O", "2a", 0, 0, 0.0678], ["S", "2b", "1/3", "2/3", 0.3164]], "relaxed_in": "r²SCAN", "starting_structure": "a measured one from the Crystallography Open Database"}, "ground_state": {"method": "r²SCAN", "program": "our DFT code", "energy_above_hull_meV_per_atom": 44, "magnetic_order": "antiferromagnetic"}, "notes_on_the_results": {"notes": ["The remaining notes are on the crystal's structure and ground state.", "In its magnetic order, a distortion shifts atoms by up to 0.08 Å, which is averaged out in the structure that is given.", "Without a U, the gap in r²SCAN of a compound with moments on an open d shell can be several times too narrow."]}, "run_times": {"this_property": ["Our DFT code, r²SCAN single point with Bader charges (16 atoms, 288 k-points, spin-polarised): 36 s on 16 vCPUs (AMD EPYC)."]}}